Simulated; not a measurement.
{"material": "amorphous Ge₂₀As₁₉Te₆₁", "nominal_atomic_percent": {"As": 19.0, "Ge": 20.0, "Te": 61.0}, "how_its_cells_were_made": "A learned potential (a NEP) cooled 6 melts of about 100 atoms (starting temperature 1200 K) at 0.7 K/ps, under 0.3 GPa, and another, PET-MAD, annealed them. VASP, in r²SCAN+rVV10 without spin, then relaxed each glass's atoms and volume at 0 K. The melts were cooled under a load, which was chosen to bring six trial glasses near their measured densities. So fast a quench leaves more disorder than a real glass has, and the composition may really crystallise or unmix.", "cell": "Number 2 of 6. One cell's values scatter about the glass's.", "atoms_in_the_cell": {"As": 20, "Ge": 20, "Te": 62}, "structure": {"method": "A learned potential's quench, last relaxed in r²SCAN+rVV10 by our DFT code.", "cubic_cell_side_angstrom": 14.91, "positions_angstrom": {"As": [[2.51, 14.12, 11.79], [10.78, 8.84, 2.24], [6.98, 8.29, 12.6], [12.25, 5.29, 0.19], [4.7, 11.44, 12.97], [14.74, 8.22, 9.78], [10.33, 2.2, 13.94], [4.94, 13.83, 12.36], [5.59, 12.1, 0.31], [7.61, 9.36, 14.76], [9.49, 13.96, 11.26], [7.25, 13.67, 3.13], [10.93, 3.01, 2.59], [10.05, 4.17, 0.53], [9.79, 11.65, 12.03], [9.34, 7.72, 0.54], [2.18, 9.53, 13.37], [2.34, 1.48, 2.11], [5.8, 8.1, 1.11], [13.9, 14.88, 7.04]], "Ge": [[7.36, 10.12, 4.09], [6.37, 2.27, 6.83], [1.57, 5.65, 6.67], [12.01, 6.67, 2.28], [12.68, 6.49, 6.59], [3.64, 13.62, 0.71], [3.85, 4.76, 2.36], [14.56, 5.81, 10.1], [6.19, 2.01, 2.89], [8.04, 8.42, 7.92], [11.99, 0.68, 10.08], [10.97, 14.08, 4.4], [0.32, 4.53, 3.39], [6.65, 5.17, 9.17], [13.61, 11.55, 3.1], [7.33, 4.92, 13.14], [4.58, 10.24, 1.59], [6.27, 5.72, 5.33], [1.73, 7.22, 1.07], [9.19, 7.84, 11.58]], "Te": [[6.76, 10.65, 11.46], [12.13, 1.33, 5.53], [8.5, 6.06, 6.96], [14.83, 8.14, 13.62], [10.28, 1.68, 7.81], [14.43, 7.1, 3.13], [13.32, 11.52, 9.33], [12.54, 11.76, 12.11], [5.02, 4.79, 11.66], [7.7, 7.71, 3.29], [14.33, 1.53, 9.11], [14.15, 13.99, 2.36], [1.96, 10.14, 1.14], [0.04, 5.46, 12.68], [0.99, 1.09, 5.66], [12.25, 5.36, 9.04], [7.88, 13.18, 9.24], [3.42, 2.87, 4.13], [0.77, 10.41, 4.27], [9.96, 9.23, 9.52], [1.79, 4.72, 9.15], [8.12, 10.65, 6.56], [5.25, 13.84, 9.75], [4.91, 2.14, 10.68], [2.88, 0.98, 7.67], [1.52, 13.29, 14.05], [2.75, 11.65, 7.6], [8.85, 13.42, 13.74], [11.54, 3.31, 11.84], [2.38, 8.27, 10.34], [7.91, 3.04, 4.91], [8.19, 0.62, 1.55], [2.33, 11.05, 10.21], [4.71, 4.26, 7.11], [11.46, 13.44, 8.5], [12.66, 10.28, 1.0], [4.39, 1.21, 0.48], [5.69, 8.0, 9.08], [6.26, 4.32, 1.48], [10.7, 5.2, 4.02], [8.92, 5.35, 10.89], [4.58, 7.76, 6.56], [2.66, 13.91, 3.14], [8.69, 11.6, 2.38], [14.11, 4.28, 5.91], [0.11, 7.98, 7.19], [14.22, 2.51, 12.24], [13.42, 3.3, 1.62], [11.07, 8.02, 13.37], [4.87, 10.92, 4.07], [13.21, 14.45, 12.47], [3.81, 7.55, 13.98], [0.15, 11.94, 6.58], [11.93, 11.73, 5.09], [7.89, 2.26, 13.01], [5.1, 0.0, 6.35], [3.37, 7.08, 3.39], [11.43, 14.38, 1.83], [8.55, 14.07, 5.41], [7.6, 2.33, 9.14], [2.41, 1.79, 12.17], [2.09, 4.35, 0.51]]}}, "density": {"method": "The volume that VASP's r²SCAN+rVV10 gave after the learned potential's quench.", "known_error": "It was about 4% under the measured density in 32 chalcogenide glasses and films.", "g_per_cm3": 5.44}, "thermal_conductivity": {"method": "Calculated by the harmonic theory of Allen and Feldman, in r²SCAN+rVV10 without spin, by our plane-wave PAW DFT code. That relaxed the cell's atoms again at its volume, to 0.003 eV/Å, and found its force constants by perturbation theory, at 300 eV and Γ. They were interpolated to 4×4×4 wavevectors. The long-ranged forces of the Born charges are left out in this cell, where the filled and empty levels at that k-point, which may be a defect's, lie within 0.5 eV, and the levels there are smeared by 0.05 eV. A mode's diffusivity sums its couplings to the others by the heat flux, and we gave that sum's delta function a Gaussian's standard deviation of 0.29 meV, which is four spacings of the lower half of the modes. The modes have Bose–Einstein statistics, and the structure is frozen at every temperature. Anharmonicity, the long free paths of sound waves, any electrons' heat and a film's interfaces are left out.", "known_error": "It usually reads low, and it failed its check on changes. For about 35 chalcogenide glasses and films at room temperature, it gave a median of about 0.75 of the measured value, and 0.6 to 1.15 for eight in ten. Most bulk selenides read about 0.7, as did Ge₂Sb₂Te₅, the best-measured film, while one laboratory's films and two Te-rich glasses mostly read high. It followed the changes among bulk Ge–Ga–Se glasses, but among like tellurides it did worse than assuming none. Other temperatures are unchecked, and many such glasses soften or crystallise below 600 K.", "cautions": ["Some of these results are doubtful; see the notes after them."], "at_300_k_w_per_m_k": 0.153, "along_x_y_and_z_at_300_k_w_per_m_k": [0.156, 0.154, 0.148], "by_temperature_w_per_m_k": {"100 K": 0.144, "150 K": 0.149, "200 K": 0.151, "250 K": 0.152, "300 K": 0.153, "400 K": 0.153, "500 K": 0.154, "600 K": 0.154}, "notes_on_the_results": {"cautions": ["In this cell, some interpolated modes away from Γ are imaginary, and are left out.", "In this cell, halving or doubling the Gaussian changes the value at 300 K by 12%.", "In this cell, halving or doubling the Gaussian changes the value at 100 K by 13%."]}}, "run_times": ["r²SCAN+rVV10 relaxation, perturbation theory and Allen–Feldman sums in our DFT code (102 atoms): 3,252 s on 16 vCPUs (AMD EPYC)."]}